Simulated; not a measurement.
{"formula": "Al2GeO4(OH)2", "space_group": "C2/c", "property": "elastic stiffness", "method": {"name": "r²SCAN, from the stresses under strains of about 1% with the atoms relaxed, at 0 K", "program": "dft", "known_error": "In our tests of r²SCAN on semiconductors and insulators without moments, the bulk modulus was typically 6% from the measured one (167 crystals), and the shear modulus 4%, mostly too high (57)."}, "notes": ["The constants are the independent ones, in Voigt's notation, with x along a and y in the plane of a and b.", "The first three moduli are a polycrystal's, as Hill's means of Reuss's and Voigt's bounds, and they give the sound speeds and the Debye temperature. The hydrostatic bulk modulus is a single crystal's, in the limit of zero pressure. The minimum conductivity is Cahill's estimate of what vibrations alone would carry in the same solid fully disordered, at high temperature, and isn't the crystal's.", "An elastically stable crystal can still have unstable vibrations.", "The remaining notes are on the crystal's structure and ground state.", "The gap in r²SCAN is typically 20 to 30% too narrow, by our tests."], "values": {"bulk_modulus_GPa": 129, "shear_modulus_GPa": 79.7, "young_modulus_GPa": 198, "poisson_ratio": 0.24, "elastically_stable": true, "elastic_constants_GPa": {"C11": 293, "C12": 106, "C13": 65.9, "C22": 213, "C23": 50.8, "C33": 242, "C44": 85.8, "C55": 59.5, "C66": 100, "C15": 10.4, "C25": -28.6, "C35": -7.4, "C46": -11.6}, "density_g_per_cm3": 3.81, "hydrostatic_bulk_modulus_GPa": 125, "bulk_modulus_bounds_GPa": [125, 133], "shear_modulus_bounds_GPa": [75.3, 84.1], "universal_anisotropy_index": 0.64, "bulk_over_shear_modulus": 1.62, "young_moduli_along_x_y_z_GPa": [222, 155, 222], "linear_compressibilities_along_x_y_z_per_TPa": [1.39, 3.51, 3.07], "longitudinal_sound_speed_km_per_s": 7.86, "transverse_sound_speed_km_per_s": 4.57, "mean_sound_speed_km_per_s": 5.07, "debye_temperature_K": 729, "minimum_lattice_thermal_conductivity_W_per_m_K": 2.2}, "structure": {"cell": {"a": 5.324, "b": 8.405, "c": 8.954, "beta": 102.29}, "sites": [["Al", "8f", 0.0774, 0.134, 0.4139], ["Ge", "4e", 0, 0.778, 0.25], ["O", "8f", 0.0701, 0.0921, 0.91], ["O", "8f", 0.0955, 0.3492, 0.4594], ["O", "8f", 0.2284, 0.1552, 0.2376], ["H", "8f", 0.0664, 0.4039, 0.0505]], "relaxed_in": "r²SCAN", "starting_structure": "a calculated one from the Materials Project"}, "ground_state": {"method": "r²SCAN", "program": "dft", "energy_above_hull_meV_per_atom": 7, "magnetic_order": "none"}, "run_times": {"this_property": ["r²SCAN relaxation in a fixed cell for the elastic constants, 9 runs (22 atoms, 108 k-points): from 12 s (2 steps) to 26 s (5 steps) on 16 vCPUs (AMD EPYC), summing to 2.9 min."]}}